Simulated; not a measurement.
{"formula": "Li2GeO3", "space_group": "Cmc2_1", "property": "formation and cohesive energy", "units": {"formation energy": "eV per atom", "cohesive energy": "eV per atom"}, "notes": ["The measured volume is a single paper's, mostly at room temperature, and other papers' can differ from it by 1 or 2%.", "These energies are for 0 K, without zero-point motion, and without spin–orbit coupling unless their method names it.", "The starting structure is a measured one from the Crystallography Open Database, with 12 atoms in the primitive cell.", "A method without structure_from relaxed the crystal itself. Its time sums all of its runs on this crystal, with any search of magnetic orders. A method with structure_from starts from that ground state, whose runs its time leaves out, and so does one with relaxed_again_from, which then relaxes the crystal by its own method. Runs on elements and free atoms, which many crystals share, are mostly left out too. Machines differ, so like runs' times can differ severalfold. K-points are counted before symmetry."], "calculated": {"the local density approximation": [{"method": "LDA", "program": "our DFT code", "notes": ["Its PAW files were made for PBE, and in tests two programs' LDA formation energies typically differed by 0.01 eV per atom, and by 0.02 in oxides."], "values": {"formation energy": -2.235}, "volume_above_measured_percent": -5.3, "vCPU_hours": 0.11, "longest_run": "Our DFT code, LDA relaxation (12 atoms, 96 k-points, 6 steps): 29 s on 4 vCPUs (Intel Xeon)"}], "GGAs": [{"method": "BLYP", "program": "our DFT code", "values": {"formation energy": -2.063}, "volume_above_measured_percent": 5.5, "vCPU_hours": 0.2, "longest_run": "Our DFT code, BLYP relaxation (12 atoms, 96 k-points, 9 steps): 90 s on 4 vCPUs (Intel Xeon)"}, {"method": "PBE", "program": "our DFT code", "values": {"formation energy": -1.966}, "volume_above_measured_percent": 3.3, "vCPU_hours": 0.064, "longest_run": "Our DFT code, PBE relaxation (12 atoms, 96 k-points, 8 steps): 28 s on 4 vCPUs (Intel Xeon)"}, {"method": "PBEsol", "program": "our DFT code", "values": {"formation energy": -2.015}, "volume_above_measured_percent": -0.3, "vCPU_hours": 0.16, "longest_run": "Our DFT code, PBEsol relaxation (12 atoms, 96 k-points, 8 steps): 65 s on 4 vCPUs (Intel Xeon)"}, {"method": "revPBE", "program": "our DFT code", "values": {"formation energy": -1.85}, "volume_above_measured_percent": 7.2, "vCPU_hours": 0.13, "longest_run": "Our DFT code, revPBE relaxation (12 atoms, 96 k-points, 7 steps): 40 s on 4 vCPUs (Intel Xeon)"}, {"method": "RPBE", "program": "our DFT code", "values": {"formation energy": -1.846}, "volume_above_measured_percent": 8.0, "vCPU_hours": 0.12, "longest_run": "Our DFT code, RPBE relaxation (12 atoms, 96 k-points, 9 steps): 51 s on 4 vCPUs (Intel Xeon)"}], "GGAs with dispersion forces": [{"method": "BEEF-vdW", "program": "VASP 6.6.1", "values": {"formation energy": -2.008}, "volume_above_measured_percent": 4.0}, {"method": "optB86b-vdW", "program": "VASP 6.6.1", "values": {"formation energy": -2.098}, "volume_above_measured_percent": 0.7}, {"method": "optB88-vdW", "program": "VASP 6.6.1", "values": {"formation energy": -2.16}, "volume_above_measured_percent": 1.0}, {"method": "PBE+D3", "program": "our DFT code", "values": {"formation energy": -2.041}, "volume_above_measured_percent": -0.7, "vCPU_hours": 0.056, "longest_run": "Our DFT code, PBE+D3 single point (12 atoms, 96 k-points, spin-polarised): 15 s on 4 vCPUs (Intel Xeon)"}, {"method": "rev-vdW-DF2", "program": "VASP 6.6.1", "values": {"formation energy": -2.089}, "volume_above_measured_percent": 1.0}, {"method": "revPBE+D3", "program": "our DFT code", "values": {"formation energy": -1.994}, "volume_above_measured_percent": -1.1, "vCPU_hours": 0.12, "longest_run": "Our DFT code, revPBE+D3 relaxation (12 atoms, 96 k-points, 6 steps): 54 s on 4 vCPUs (Intel Xeon)"}, {"method": "rVV10", "program": "VASP 6.6.1", "values": {"formation energy": -2.093}, "volume_above_measured_percent": 2.1}, {"method": "vdW-DF-cx", "program": "VASP 6.6.1", "values": {"formation energy": -2.045}, "volume_above_measured_percent": 1.2}, {"method": "vdW-DF2", "program": "VASP 6.6.1", "values": {"formation energy": -2.179}, "volume_above_measured_percent": 5.8}, {"method": "vdW-DF3-opt2", "program": "VASP 6.6.1", "values": {"formation energy": -2.116}, "volume_above_measured_percent": 0.1}], "meta-GGAs": [{"method": "LAK", "program": "VASP 6.6.1", "values": {"formation energy": -2.148}, "volume_above_measured_percent": 0.9}, {"method": "MS2", "program": "VASP 6.6.1", "values": {"formation energy": -2.051}, "volume_above_measured_percent": -1.0}, {"method": "r²SCAN", "program": "our DFT code", "values": {"formation energy": -2.128, "cohesive energy": 4.72}, "volume_above_measured_percent": -0.9, "vCPU_hours": 0.15, "longest_run": "Our DFT code, r²SCAN relaxation (12 atoms, 96 k-points, 5 steps): 36 s on 4 vCPUs (Intel Xeon)"}, {"method": "r²SCAN", "program": "VASP 6.6.1", "values": {"formation energy": -2.119, "cohesive energy": 4.69}, "volume_above_measured_percent": -0.3}, {"method": "r²SCAN+D3", "program": "our DFT code", "values": {"formation energy": -2.168}, "volume_above_measured_percent": -2.7, "vCPU_hours": 0.2, "longest_run": "Our DFT code, r²SCAN+D3 single point (12 atoms, 96 k-points, spin-polarised): 65 s on 4 vCPUs (Intel Xeon)"}, {"method": "r²SCAN+D4", "program": "our DFT code", "values": {"formation energy": -2.16}, "volume_above_measured_percent": -2.0, "vCPU_hours": 0.23, "longest_run": "Our DFT code, r²SCAN+D4 single point (12 atoms, 96 k-points, spin-polarised): 63 s on 4 vCPUs (Intel Xeon)"}, {"method": "r²SCAN+rVV10", "program": "our DFT code", "values": {"formation energy": -2.161, "cohesive energy": 4.8}, "volume_above_measured_percent": -2.2, "vCPU_hours": 0.15, "longest_run": "Our DFT code, r²SCAN+rVV10 single point with band energies (12 atoms, 96 k-points, bands at 101 k-points): 40 s on 4 vCPUs (Intel Xeon Platinum 8175M)"}, {"method": "SCAN", "program": "VASP 6.6.1", "values": {"formation energy": -2.132}, "volume_above_measured_percent": -1.1}], "hybrid functionals": [{"method": "B3LYP", "program": "our DFT code", "values": {"formation energy": -2.158}, "volume_above_measured_percent": 1.6, "vCPU_hours": 0.52, "longest_run": "Our DFT code, B3LYP relaxation (12 atoms, 36 k-points, 6 steps): 59 s on 16 vCPUs (Intel Xeon)"}, {"method": "HSE06", "program": "our DFT code", "values": {"formation energy": -2.036}, "volume_above_measured_percent": -0.3, "vCPU_hours": 0.51, "longest_run": "Our DFT code, r²SCAN single point with band energies (12 atoms, 96 k-points, bands at 101 k-points): 51 s on 4 vCPUs (Intel Xeon)"}, {"method": "HSE06+D3", "program": "our DFT code", "values": {"formation energy": -2.112}, "volume_above_measured_percent": -4.5, "vCPU_hours": 1.2, "longest_run": "Our DFT code, HSE06+D3 relaxation (12 atoms, 36 k-points, 4 steps): 2.0 min on 16 vCPUs (Intel Xeon)"}, {"method": "HSEsol", "program": "our DFT code", "values": {"formation energy": -2.086}, "volume_above_measured_percent": -2.9, "vCPU_hours": 0.68, "longest_run": "Our DFT code, HSEsol relaxation (12 atoms, 36 k-points, 4 steps): 84 s on 16 vCPUs (Intel Xeon)"}, {"method": "PBE0", "program": "our DFT code", "values": {"formation energy": -2.043}, "volume_above_measured_percent": -0.4, "vCPU_hours": 0.52, "longest_run": "Our DFT code, PBE0 relaxation (12 atoms, 36 k-points, 5 steps): 47 s on 16 vCPUs (Intel Xeon)"}, {"method": "r²SCAN0", "program": "our DFT code", "values": {"formation energy": -2.155}, "volume_above_measured_percent": -2.9, "vCPU_hours": 0.74, "longest_run": "Our DFT code, r²SCAN0 single point with band energies (12 atoms, 48 k-points, bands at 3 k-points): 64 s on 16 vCPUs (Intel Xeon)"}, {"method": "r²SCANh", "program": "our DFT code", "values": {"formation energy": -2.139}, "volume_above_measured_percent": -1.7, "vCPU_hours": 0.64, "longest_run": "Our DFT code, r²SCANh single point with band energies (12 atoms, 48 k-points, bands at 3 k-points): 51 s on 16 vCPUs (Intel Xeon)"}]}, "without_a_value": [{"methods": ["AM05 in VASP"], "why": "It ran, and gave no value of this that we count. Its report says: Elemental O couldn't be calculated in AM05, so there is no formation energy."}, {"methods": ["revTPSS in VASP"], "why": "Our set-up doesn't run it."}, {"methods": ["OFR2 in VASP"], "why": "Our set-up doesn't run it."}, {"methods": ["r²SCAN-L in VASP"], "why": "Our set-up doesn't run it."}]}